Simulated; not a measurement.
{"subject": "Diffusion of one Cu adatom on Al(111) with Ir in a quarter of its top layer", "series": ["Adatoms on Al(111) with Ir in a quarter of its top layer, in which the adatom changes", "Cu adatoms on Al(111), with a solute in a quarter of its top layer, in which the solute changes"], "substrate": "The cell has Al₆₀Ir₄ and one adatom, in 11.28 × 11.28 Å at 60°, and is 22.4 Å high. It was cut from the fcc crystal (a = 3.990 Å in r²SCAN+rVV10), with close-packed rows along x, and its lowest 32 atoms are held. The added element's arrangement is a chosen model, p(2×2), and wasn't compared with others, such as mixed, clustered or misfitted ones. The clean slab was relaxed in each semilocal method, also from one random shake, which found nothing lower by over 0.02 eV. The lowest site's slab was also relaxed without its adatom. It ended under that clean slab, by 0.22 eV in r²SCAN+rVV10 (with atoms moved by up to 1.9 Å) and 0.59 eV in PBEsol (with atoms moved by up to 1.8 Å). So there adsorption energies count from that reconstructed layer, which this cell's size may select, and whose arrangement the site may or may not share. The clean surface's other values, the changes from it and the names of places are of the first structure. No other reconstruction was tried, whatever the real face does.", "method": {"r²SCAN+rVV10": "Plane-wave PAW in the DFT code, with a cutoff of 570 eV (the middle of a smooth one), 3 × 3 k-points centred on Γ, Gaussian smearing of 0.15 eV extrapolated to zero, and a dipole correction. Sites and saddles were run without spin, unless a test of each found a lower magnetic state. Each site and saddle is converged to 0.03 eV/Å on DFT's own forces, and each saddle's DFT curvature along its path is negative or nearly zero, unless a doubt says otherwise. Forces had an SCF tolerance of 1e-6 eV an atom, which is looser than the default. Each energy had the default, and the program's search for lower electronic states.", "PBEsol": "Converged in the same way at its own lattice constant (+0.6%), with a cutoff of 420 eV. r²SCAN+rVV10's points didn't give its barriers, so it had a search of its own, from those paths.", "RPBE": "Converged in the same way at its own lattice constant (+1.9%), with a cutoff of 420 eV. r²SCAN+rVV10's points didn't give its barriers, so it had a search of its own, from those paths.", "search": "The learned potential PET-MAD-S v1.6.0, corrected to this case's 125 r²SCAN+rVV10 points, proposed the structures. From 9 unlike places it found 3 sites and traced 6 paths between sites, and 1 exchange with one surface atom, of which DFT followed the lowest if it came within about 0.6 eV of the hops. Every energy here is DFT's, but which sites a saddle joins, and the stability of each point in other directions, rest on that corrected potential.", "left_out": "The energies have no zero-point or thermal part, and no spin–orbit coupling. The cell is neutral, and the surface has no defects but those named."}, "known_errors": ["No measurement on a strained, capped, alloyed or partly covered metal was compared. Against 87 measured barriers on flat faces, mostly of metals, r²SCAN+rVV10's median error is 26% (0.08 eV), more often too high than too low, which misses our mark of 20%. Between cases that share an adatom or a substrate and differ by over 0.1 eV, it has the right order in 169 of 186 pairs, with a mean error of 47% of the mean difference. The measurements have errors too, and those of different laboratories sometimes differ severalfold. On the 67 that all three have, the median errors are 25% in r²SCAN+rVV10, 26% in PBEsol and 19% in RPBE.", "Against 26 measured adsorption energies of metal atoms, nearly all on metals, r²SCAN+rVV10's median error is 26% (0.53 eV; always guessing the measured median gives 15%), and it binds too strongly in 21. That misses our mark of 10%.", "A harder search from other starts, begun on another potential, was made for 24 random cases of this sort. It changed none of 31 barriers by over 0.03 eV, and 2 more had a value in only one of the searches. Rearranged structures are only met by chance, and it met one over 0.1 eV below the usual search's lowest in 1 of those cases. In one its lowest site was 1.6 eV (20%) higher.", "In 15 random cases on flat metals, two more layers with a finer k-mesh and more vacuum changed barriers by a mean of 0.01 eV (2% of their mean size) and at most 0.03 eV, and adsorption energies by a mean of 0.04 eV (1% or less of their mean size) and at most 0.14 eV. In 1 case the larger cell gave no barrier. In one more the two cells' lowest sites were unlike structures, 2.8 eV apart.", "In 11 random cases on flat metals, a wider cell changed barriers by a mean of 0.01 eV (3% of their mean size) and at most 0.07 eV, and adsorption energies by a mean of 0.04 eV (1% of their mean size) and at most 0.11 eV. In one more the two cells' lowest sites were unlike structures, 1.1 eV apart."], "meanings": "An adsorption energy is from the clean slab and the free atom, and is negative where the atom binds. A barrier for hopping is the highest saddle on the lowest route that was found from the adatom's lowest site to a copy of it, less that site's energy. A structure counts as rearranged, and not as a site, if an atom of the slab has left its place, or if the adatom lies over 2 Å below where it would touch the slab from above (by covalent radii). In an exchange the adatom takes a surface atom's place, and that atom becomes the adatom. Its barrier also counts from the lowest site.", "doubts": ["Some of these results are doubtful; see the notes after them."], "energies_eV": {"barrier for hopping, in the easiest direction": {"r²SCAN+rVV10": 1.742}, "adsorption energy": {"r²SCAN+rVV10": -4.303, "PBEsol": -4.398}, "adsorption energy in the rearranged structure": {"r²SCAN+rVV10": -5.55}}, "not_found": ["RPBE has no barrier for hopping in the easiest direction, as the paths that were tried lead down into a rearranged structure.", "The barrier for hopping in the easiest direction isn't given in PBEsol, as PBEsol's lowest route is at its top mostly a shift of the whole reconstructed layer, and not a move of the adatom. That route's top lies 2.02 eV above the site.", "The adsorption energy isn't given in RPBE, as the adatom seems to set off a change of the whole top layer, which the clean slab lacks."], "agreement_between_methods": ["The adsorption energy spans 0.095 eV among these 2 methods, or 2% of their mean size.", "They agree on the sign of each energy that more than one of them gives."], "routes_in_r²SCAN+rVV10": {"barrier for hopping, in the easiest direction": "Routes of this height span the whole plane. On the corrected potential one of them has 3 moves, of 2.2, 2.2 and 2.1 Å, and advances by (-5.6, 0.0) Å.", "barrier for exchange with a surface atom": "On the corrected potential the Al atom that is pushed out ends 0.6 Å from where the adatom was."}, "sites_and_saddles_in_r²SCAN+rVV10": {"lowest site": {"nearest_neighbours_A": "1 Al at 2.40, 1 Al at 2.43, 1 Al at 2.51, 1 Al at 2.52, 1 Al at 2.54, 1 Ir at 2.58", "height_over_the_clean_slab's_outermost_atom_A": 0.73, "most_displaced_atom_of_the_slab": "Al, by 1.33 Å, with its neighbours 1 Ir at 2.63, 1 Al at 2.63, 1 Al at 2.69, 1 Al at 2.83 Å", "adatom's_Hirshfeld_moment_muB": 0.0, "atoms_around_the_adatom_A": "Cu 0.00 0.00 0.00; Al 2.36 0.38 -0.22; Al 0.47 -2.35 -0.37; Al 0.21 2.46 -0.45; Al 0.32 0.08 -2.49; Al -2.14 -1.24 -0.56; Ir -1.94 1.24 -1.16; Al -1.07 -2.42 -2.93; Al -2.50 -0.06 -3.11; Al 3.45 -2.04 -0.63; Al -1.02 2.51 -3.07; Al 1.78 -2.37 -2.88"}, "saddle of the hop": {"energy_over_the_lowest_site_eV": 1.742, "place": "a bridge", "nearest_neighbours_A": "2 Al at 2.32, 1 Al at 2.68", "height_over_the_clean_slab's_outermost_atom_A": 1.56, "most_displaced_atom_of_the_slab": "Al, by 0.23 Å", "adatom's_Hirshfeld_moment_muB": 0.0, "adatom's_rough_share_of_the_motion_along_the_path": 0.86, "atoms_around_the_adatom_A": "Cu 0.00 0.00 0.00; Al -0.86 -1.40 -1.63; Al 0.78 1.45 -1.63; Al 1.99 -1.15 -1.38; Ir -2.13 1.23 -1.81; Al -0.73 0.42 -3.75; Al -0.74 3.73 -1.55; Al -3.61 -1.23 -1.55; Ir 0.67 -3.69 -1.86; Ir 3.53 1.27 -1.86"}, "saddle of the exchange": {"nearest_neighbours_A": "1 Al at 2.37, 1 Al at 2.39, 1 Ir at 2.52, 1 Al at 2.53, 1 Al at 2.57, 1 Al at 2.59", "height_over_the_clean_slab's_outermost_atom_A": 0.7, "most_displaced_atom_of_the_slab": "Ir, by 1.12 Å, with its neighbours 1 Al at 2.42, 1 Al at 2.44, 2 Al at 2.48, 1 Cu at 2.52, 1 Al at 2.63, 2 Al at 2.67 Å", "adatom's_Hirshfeld_moment_muB": 0.0, "adatom's_rough_share_of_the_motion_along_the_path": 0.04, "atoms_around_the_adatom_A": "Cu 0.00 0.00 0.00; Al -0.70 -2.24 -0.34; Al -2.36 0.21 -0.32; Ir 1.93 1.07 -1.22; Al -0.31 2.42 -0.67; Al -0.33 -0.26 -2.54; Al 2.01 -1.50 -0.64; Al 0.93 2.25 -3.08; Al 2.48 -0.42 -3.07; Al -1.83 2.05 -3.01; Al 0.96 -2.71 -2.99"}, "other site 1": {"energy_over_the_lowest_site_eV": 1.641, "place": "an fcc hollow (above no atom of the second layer)", "nearest_neighbours_A": "3 Al at 2.40", "height_over_the_clean_slab's_outermost_atom_A": 1.71, "most_displaced_atom_of_the_slab": "Al, by 0.09 Å", "adatom's_Hirshfeld_moment_muB": 0.0, "atoms_around_the_adatom_A": "Cu 0.00 0.00 0.00; Al -1.49 -0.86 -1.67; Al 0.00 1.73 -1.66; Al 1.50 -0.86 -1.67; Ir 0.00 -3.31 -1.99; Ir -2.87 1.66 -2.00; Ir 2.88 1.66 -1.99"}, "rearranged structure": {"energy_over_the_lowest_site_eV": -1.246, "nearest_neighbours_A": "1 Al at 2.32, 1 Al at 2.38, 1 Al at 2.47, 1 Al at 2.48, 1 Al at 2.60, 1 Ir at 2.65", "height_over_the_clean_slab's_outermost_atom_A": 0.44, "most_displaced_atom_of_the_slab": "Al, by 1.95 Å, with its neighbours 1 Ir at 2.57, 1 Al at 2.63, 1 Al at 2.66, 1 Al at 2.74 Å", "adatom's_Hirshfeld_moment_muB": 0.0, "atoms_around_the_adatom_A": "Cu 0.00 0.00 0.00; Al -1.52 1.74 -0.19; Al 2.19 -0.92 -0.10; Al -2.20 -1.09 -0.25; Al 1.54 1.92 -0.27; Al 0.06 0.59 -2.53; Ir 0.19 -2.52 -0.78; Al -1.26 -1.85 -2.74; Al 1.71 -1.93 -2.68; Al -2.81 0.49 -2.58; Al 2.90 0.55 -2.60"}}, "in_the_other_searches": {"PBEsol": {"lowest site": {"nearest_neighbours_A": "1 Al at 2.42, 1 Al at 2.45, 1 Al at 2.50, 1 Al at 2.52, 1 Al at 2.56, 1 Ir at 2.59", "size_of_the_adatom's_moment_muB": 0.0}, "saddle of the easiest hop": {"place": "an fcc hollow (above no atom of the second layer)", "nearest_neighbours_A": "3 Al at 2.39", "size_of_the_adatom's_moment_muB": 0.0}}, "RPBE": {"lowest site": {"nearest_neighbours_A": "1 Al at 2.38, 1 Al at 2.48, 1 Al at 2.51, 1 Al at 2.62, 1 Ir at 2.62, 1 Al at 2.72", "size_of_the_adatom's_moment_muB": 0.0}}}, "clean_surface": {"work_function_eV": {"r²SCAN+rVV10": 4.21, "PBEsol": 4.18, "RPBE": 4.04}, "top_layer's_d_band_centre_from_the_Fermi_level_eV": {"r²SCAN+rVV10": {"Ir": -2.19}}}, "free_atom": {"moment_muB": {"r²SCAN+rVV10": 1.0, "PBEsol": 1.0, "RPBE": 1.0}}, "notes_on_the_results": {"doubts": ["The search in r²SCAN+rVV10 ended with a site or path that DFT hadn't converged and that might change a barrier.", "r²SCAN+rVV10 converged on a lower saddle than the one given, which the search's last paths don't include, so it may have missed a lower route.", "r²SCAN+rVV10 converged on a lower minimum than the one given, which the search's last paths don't include, so it may have missed a lower site.", "The search met a structure in which the atom has gone beneath the surface, or displaced or reacted with its atoms, and which is 1.25 eV lower in r²SCAN+rVV10, 0.94 eV lower in PBEsol and 0.75 eV lower in RPBE. So any barriers are those of a metastable adatom, and the barrier to that structure, which wasn't calculated, may be lower.", "In r²SCAN+rVV10 and PBEsol a path between sites that is lower than the hop leads down into a rearranged structure, on the corrected potential. It wasn't counted as a hop, so the atom may well sink or react before it hops, and no rates are given.", "At the lowest site the atom lies at least partly within the top layer, so it is no ordinary adatom, and a hop's barrier includes its climb out.", "At the lowest site an atom far from the adatom has moved by 0.4 Å, so its energy probably depends on the cell's size.", "At the rearranged structure an atom far from the adatom has moved by 1.9 Å, so its energy probably depends on the cell's size."]}, "run_times": ["r²SCAN+rVV10 relaxation of a bulk metal in the DFT code (1 atoms): 7 s on 8 vCPUs (AMD EPYC).", "r²SCAN+rVV10 relaxation of a clean slab (64 atoms): 178 s on 16 vCPUs (AMD EPYC).", "search for sites and paths on the learned potential PET-MAD-S v1.6.0 (65 atoms): 1,090 s on 8 vCPUs (AMD EPYC).", "r²SCAN+rVV10 single points that steer the search in the DFT code, 9 runs (65 atoms): 10 to 20 s each on one H100.", "search for sites and paths on the learned potential PET-MAD-S v1.6.0, corrected to the DFT points so far, 32 runs (65 atoms): 166 to 4,204 s each on 8 vCPUs (AMD EPYC, Intel Xeon).", "r²SCAN+rVV10 points that settle a minimum, and its search for lower states, in the DFT code, 12 runs (65 atoms): 33 to 72 s each on one H100.", "r²SCAN+rVV10 points that settle a saddle, and its search for lower states, in the DFT code, 10 runs (65 atoms): 31 to 74 s each on one H100.", "r²SCAN+rVV10 single point of a clean slab, with the search for lower states, in the DFT code (64 atoms): 479 s on 16 vCPUs (Intel Xeon).", "r²SCAN+rVV10 states of a free atom in the DFT code (1 atoms): 40 s on 8 vCPUs (AMD EPYC).", "r²SCAN+rVV10 single points for the adatom's vibrations in the DFT code, 2 runs (65 atoms): 18 to 24 s each on one H100.", "PBEsol relaxation of a bulk metal in the DFT code (1 atoms): 5 s on 8 vCPUs (AMD EPYC).", "PBEsol relaxation of a clean slab, 2 runs (64 atoms): 12 to 97 s each on 16 vCPUs (AMD EPYC 9755).", "PBEsol single point of a clean slab, with the search for lower states, in the DFT code (64 atoms): 122 s on 16 vCPUs (AMD EPYC 9755).", "PBEsol states of a free atom in the DFT code (1 atoms): 11 s on 8 vCPUs (AMD EPYC).", "PBEsol points that settle a minimum, and its search for lower states, in the DFT code, 8 runs (65 atoms): 24 to 43 s each on one H100.", "PBEsol points that settle a saddle, and its search for lower states, in the DFT code, 6 runs (65 atoms): 33 to 50 s each on one H100.", "PBEsol single points that steer the search in the DFT code, 7 runs (65 atoms): 10 to 18 s each on one H100.", "RPBE relaxation of a bulk metal in the DFT code (1 atoms): 6 s on 8 vCPUs (AMD EPYC).", "RPBE relaxation of a clean slab, 2 runs (64 atoms): 13 to 107 s each on 16 vCPUs (AMD EPYC 9755).", "RPBE single point of a clean slab, with the search for lower states, in the DFT code (64 atoms): 130 s on 16 vCPUs (AMD EPYC 9755).", "RPBE states of a free atom in the DFT code (1 atoms): 11 s on 8 vCPUs (AMD EPYC).", "RPBE points that settle a minimum, and its search for lower states, in the DFT code, 11 runs (65 atoms): 24 to 46 s each on one H100.", "RPBE points that settle a saddle, and its search for lower states, in the DFT code, 4 runs (65 atoms): 27 to 52 s each on one H100.", "RPBE single points that steer the search in the DFT code, 2 runs (65 atoms): 12 to 13 s each on one H100.", "r²SCAN+rVV10 relaxation of a clean slab (64 atoms): 13 s on one H100.", "r²SCAN+rVV10 single point of a clean slab, with the search for lower states, in the DFT code (64 atoms): 20 s on one H100.", "PBEsol relaxation of a clean slab (64 atoms): 18 s on one H100.", "PBEsol single point of a clean slab, with the search for lower states, in the DFT code (64 atoms): 20 s on one H100.", "RPBE relaxation of a clean slab (64 atoms): 13 s on one H100.", "RPBE single point of a clean slab, with the search for lower states, in the DFT code (64 atoms): 14 s on one H100."]}